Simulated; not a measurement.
{"material": "amorphous Si₀.₇Be₀.₃O₁.₇ on monolayer MoS₂", "family": "amorphous insulators on monolayer channels", "design": {"channel": "MoS2", "host": "Si", "guest": "Be", "share": 0.3, "nitrogen": 0}, "what": "one periodic stack of amorphous Si₀.₇Be₀.₃O₁.₇ and monolayer MoS₂, with two interfaces", "formula": "Be15Mo12H8O89S24Si35", "method": "A stack is periodic, with one perfect trigonal prismatic sheet of 12 formula units between the two faces of a film of the insulator. The film was melted and quenched alone by the learned potential PET-MAD, with every mass set to 25 u, and four hydrogens on each face, which extra anions balance (two H₂O in an oxide). Restraints kept it within 21 Å, the anions apart, and each hydrogen on an anion near its face. That potential, with D3's dispersion, laid the sheet on the film and set the stack's height. Then r²SCAN+rVV10 relaxed its atoms for up to about eight steps at Γ, and r²SCAN at one other k-point lined up the sheet and the film's middle by the potentials at their atoms. The insulator's edges are medians over 6 cells of the glass alone, which PET-MAD quenched and r²SCAN relaxed. They are from PBE0 with 1/ε∞ of exact exchange, in one snapshot of PET-MAD's zero-point and 300 K vibrations. The sheet is cut from the 2H crystal, as r²SCAN+rVV10 relaxes that. Its edges are the free sheet's in HSE06, each moved as spin–orbit coupling moves r²SCAN's. The code is our DFT code, but for the crystal, the spin–orbit shifts and the glass's ε∞, which are VASP's.", "check_against_measurements": {"summary": "This method failed its check, against 20 barriers for holes by photoemission on MoS₂ and WS₂ of one or more layers. A change of insulator was 1.31 eV off (root mean square), where 0.5 was allowed and predicting no change gives 1.28. The values were 1.0 eV off, and the worst, one each of TiO₂ and ZnO, 2.5 eV. Three changes of channel on silica were 0.95 eV off, against 0.57. Six conduction edges by internal photoemission were from 0.4 eV too low to 1.4 eV too high. These figures are from before hydrogen was tethered to the anions in the melt. The channel's gap, which the barrier for electrons subtracts, is unchecked, as are the density, the permittivity and the bonds.", "properties": {}}, "caveats": ["The barriers rest on the dipoles of the film's faces, which the potential and the assumed amount of hydrogen set, and the standard errors leave that out. The potential feels no long-range field, and nothing keeps a film unpolarised. So a stack's barriers are for the film's middle, between faces whose own can differ by 2 eV. An insulator that is grown on a sheet may meet it quite differently, and its screening of the sheet's gap isn't included.", "A stack has a gap if r²SCAN gives it over 0.3 eV at its one k-point. The others are averaged in, and the mean is unsound if they are the majority.", "By our own rule, a cell is partly crystallised if its cations' strongest Bragg peak is over half a perfect crystal's. Glassy ones have 0.15 to 0.4 of it, and some lie between.", "The hybrid's gaps of these glasses can miss those of real films by about 2 eV either way. Silica's is 9.9 eV against a measured 8.9 (Afanas'ev and Stesmans, 2000).", "The quick quench leaves defects in some films, such as molecules of water, or silicon with under four anions."], "against_photoemission": "This very pair wasn't compared. In the check's SiO₂ on monolayer MoS₂, the insulator's conduction edge over the channel's valence edge is 1.41 eV above one group's measured value. In the check's SiO₂ on multilayer MoS₂, the insulator's conduction edge over the channel's valence edge is 0.97 eV above one group's measured value. This design may miss by another amount.", "this_stack": {"electron_barrier_ev": 3.081, "hole_barrier_ev": 3.877, "r2scan_gap_at_one_k_point_ev": 2.119}, "mean_of_all_stacks": {"electron_barrier_ev": 3.12, "hole_barrier_ev": 3.838, "percent_with_a_gap": 87.5}, "partly_crystallised": false, "strongest_bragg_peak_of_the_cations": 0.179, "closest_pair_across_without_hydrogen": {"atoms": "S–O", "angstrom": 2.93}, "hydrogens_on_no_anion": 0, "oxygens_with_two_or_more_hydrogens": 0, "silicons_with_under_four_anions": 0, "quench_ps": 13.8, "structure_from_learned_potential": {"lattice_angstrom": [[11.0, 0.0, 0.0], [-5.5, 9.526, 0.0], [0.0, 0.0, 26.519]], "sites_fractional": [["Mo", 0.17, 0.6756, 0.0547], ["S", 0.8391, 0.3426, 0.9947], ["S", 0.8363, 0.3428, 0.112], ["Mo", 0.3365, 0.0079, 0.0534], ["S", 0.0058, 0.6759, 0.995], ["S", 0.0029, 0.6759, 0.1124], ["Mo", 0.1709, 0.1746, 0.0536], ["S", 0.837, 0.8414, 0.9949], ["S", 0.8381, 0.8422, 0.1122], ["Mo", 0.3358, 0.5075, 0.0552], ["S", 0.0048, 0.1759, 0.9951], ["S", 0.0053, 0.174, 0.1121], ["Mo", 0.5035, 0.8418, 0.0543], ["S", 0.1693, 0.5089, 0.9971], ["S", 0.169, 0.5086, 0.1137], ["Mo", 0.5033, 0.3424, 0.0529], ["S", 0.1702, 0.0083, 0.9948], ["S", 0.1698, 0.0077, 0.112], ["Mo", 0.6707, 0.6753, 0.054], ["S", 0.3357, 0.3429, 0.9953], ["S", 0.3372, 0.3401, 0.1128], ["Mo", 0.8379, 0.0083, 0.0534], ["S", 0.5016, 0.6734, 0.9967], ["S", 0.5046, 0.6759, 0.1133], ["Mo", 0.6717, 0.1756, 0.0528], ["S", 0.337, 0.8405, 0.9957], ["S", 0.3372, 0.8432, 0.1129], ["Mo", 0.8378, 0.5095, 0.0532], ["S", 0.5035, 0.175, 0.9943], ["S", 0.5058, 0.177, 0.1105], ["Mo", 0.004, 0.8415, 0.0534], ["S", 0.6706, 0.5097, 0.9946], ["S", 0.6699, 0.5081, 0.1118], ["Mo", 0.0037, 0.3414, 0.0545], ["S", 0.6701, 0.0071, 0.9949], ["S", 0.6719, 0.0104, 0.1121], ["Si", 0.3326, 0.8395, 0.8295], ["O", 0.0636, 0.7324, 0.6791], ["O", 0.3998, 0.4444, 0.3081], ["O", 0.2558, 0.2079, 0.7681], ["O", 0.4118, 0.1073, 0.5413], ["O", 0.8596, 0.0494, 0.3379], ["O", 0.864, 0.34, 0.7727], ["O", 0.9949, 0.4963, 0.3492], ["O", 0.4446, 0.1179, 0.2956], ["Be", 0.2408, 0.8178, 0.3789], ["O", 0.9886, 0.0767, 0.4221], ["O", 0.507, 0.0292, 0.645], ["O", 0.4989, 0.9255, 0.8387], ["O", 0.6375, 0.68, 0.7044], ["Be", 0.6606, 0.6608, 0.414], ["O", 0.3758, 0.6226, 0.7053], ["O", 0.2898, 0.7874, 0.6269], ["Si", 0.0106, 0.0978, 0.3622], ["O", 0.0557, 0.8642, 0.7613], ["Si", 0.5328, 0.8748, 0.2789], ["Si", 0.8988, 0.5697, 0.3457], ["O", 0.5333, 0.0564, 0.4666], ["Si", 0.9564, 0.3273, 0.507], ["Si", 0.5229, 0.2144, 0.2403], ["Be", 0.4747, 0.0194, 0.5224], ["O", 0.8963, 0.2135, 0.2118], ["Be", 0.141, 0.9621, 0.3951], ["Si", 0.2927, 0.6129, 0.7547], ["O", 0.0774, 0.4702, 0.8374], ["O", 0.0384, 0.8785, 0.4386], ["O", 0.484, 0.7122, 0.2835], ["O", 0.4068, 0.1425, 0.7126], ["Be", 0.7055, 0.7718, 0.7557], ["Si", 0.6837, 0.1781, 0.4531], ["O", 0.2813, 0.9744, 0.3776], ["Si", 0.458, 0.8821, 0.6139], ["O", 0.3788, 0.0992, 0.2109], ["O", 0.6567, 0.624, 0.2748], ["Si", 0.7345, 0.0874, 0.3458], ["O", 0.188, 0.1233, 0.5148], ["O", 0.7593, 0.6541, 0.7755], ["O", 0.1268, 0.5105, 0.7402], ["O", 0.1867, 0.3003, 0.8516], ["O", 0.0505, 0.7032, 0.5798], ["O", 0.6893, 0.3356, 0.4496], ["Be", 0.0579, 0.8799, 0.3084], ["O", 0.7396, 0.1566, 0.3987], ["O", 0.7296, 0.0835, 0.7519], ["Si", 0.1637, 0.5632, 0.3454], ["Si", 0.091, 0.8973, 0.8218], ["O", 0.0647, 0.9874, 0.3464], ["O", 0.7686, 0.1991, 0.3005], ["Si", 0.8382, 0.0497, 0.7805], ["O", 0.9208, 0.973, 0.5109], ["Be", 0.6344, 0.5538, 0.7367], ["O", 0.2345, 0.5608, 0.4], ["Si", 0.6128, 0.8699, 0.8388], ["Si", 0.8549, 0.6234, 0.8132], ["O", 0.4173, 0.2814, 0.4693], ["Si", 0.1491, 0.5818, 0.4473], ["Si", 0.2322, 0.3597, 0.3015], ["O", 0.0834, 0.0333, 0.8375], ["O", 0.9551, 0.4366, 0.5484], ["O", 0.3882, 0.3336, 0.563], ["O", 0.0774, 0.6297, 0.2405], ["O", 0.7707, 0.8014, 0.4364], ["Si", 0.9176, 0.9249, 0.4533], ["O", 0.5788, 0.6514, 0.3673], ["O", 0.4674, 0.5107, 0.6372], ["O", 0.5334, 0.2947, 0.6321], ["O", 0.7749, 0.0025, 0.8373], ["O", 0.0923, 0.0438, 0.6944], ["Si", 0.5272, 0.1725, 0.669], ["O", 0.5846, 0.7873, 0.8926], ["Be", 0.9992, 0.7169, 0.4403], ["O", 0.9998, 0.1753, 0.7819], ["O", 0.9631, 0.7568, 0.8486], ["O", 0.5957, 0.2275, 0.7897], ["Be", 0.1252, 0.7313, 0.2837], ["O", 0.2981, 0.5211, 0.9025], ["Si", 0.3358, 0.9848, 0.2563], ["Si", 0.0099, 0.4734, 0.7828], ["Si", 0.5054, 0.6541, 0.6685], ["O", 0.5625, 0.3727, 0.2434], ["O", 0.298, 0.7568, 0.7754], ["Si", 0.3572, 0.2074, 0.5235], ["O", 0.1806, 0.2664, 0.2497], ["Si", 0.1425, 0.074, 0.6367], ["O", 0.0438, 0.2554, 0.5261], ["O", 0.9894, 0.722, 0.3172], ["O", 0.5968, 0.7776, 0.7905], ["O", 0.8233, 0.5677, 0.2178], ["Be", 0.2743, 0.1671, 0.7149], ["Si", 0.5308, 0.6086, 0.3115], ["O", 0.1802, 0.957, 0.6188], ["Si", 0.7517, 0.1449, 0.2425], ["O", 0.9762, 0.6074, 0.7768], ["Be", 0.0505, 0.734, 0.7339], ["O", 0.5797, 0.9508, 0.3344], ["O", 0.2293, 0.7295, 0.3302], ["O", 0.1398, 0.7165, 0.4215], ["O", 0.8004, 0.204, 0.4948], ["O", 0.2482, 0.9254, 0.8302], ["O", 0.6794, 0.2464, 0.6966], ["Be", 0.4105, 0.1201, 0.3566], ["Be", 0.5001, 0.2644, 0.7566], ["O", 0.5289, 0.7886, 0.6353], ["O", 0.6498, 0.1977, 0.2186], ["O", 0.0206, 0.4207, 0.4549], ["O", 0.9257, 0.6155, 0.4895], ["Si", 0.7096, 0.2207, 0.7541], ["O", 0.6681, 0.9725, 0.2428], ["O", 0.2688, 0.7354, 0.8784], ["O", 0.4887, 0.9152, 0.5558], ["Si", 0.0478, 0.1125, 0.537], ["Si", 0.148, 0.7952, 0.6278], ["Si", 0.708, 0.5146, 0.2612], ["O", 0.1382, 0.25, 0.3459], ["Si", 0.1388, 0.1834, 0.8081], ["O", 0.8737, 0.6053, 0.4021], ["Be", 0.7858, 0.5176, 0.4506], ["Be", 0.989, 0.9402, 0.7313], ["O", 0.1891, 0.4804, 0.301], ["O", 0.0408, 0.0909, 0.5978], ["O", 0.1776, 0.6394, 0.5052], ["O", 0.7736, 0.4842, 0.8467], ["O", 0.1743, 0.9004, 0.2706], ["Si", 0.0265, 0.602, 0.5337], ["O", 0.4933, 0.2626, 0.3791], ["O", 0.538, 0.4065, 0.7391], ["O", 0.8478, 0.9237, 0.7498], ["O", 0.7595, 0.4742, 0.3135], ["Si", 0.426, 0.3525, 0.6222], ["O", 0.6362, 0.5164, 0.4383], ["Si", 0.2219, 0.4606, 0.8491], ["O", 0.2791, 0.2321, 0.6519], ["O", 0.4014, 0.8839, 0.2534], ["O", 0.3257, 0.5409, 0.8021], ["Si", 0.5451, 0.3447, 0.4312], ["H", 0.1186, 0.5737, 0.232], ["H", 0.2404, 0.2984, 0.2203], ["H", 0.9201, 0.5838, 0.2241], ["H", 0.979, 0.2151, 0.2251], ["H", 0.704, 0.3958, 0.8305], ["H", 0.605, 0.712, 0.893], ["H", 0.1688, 0.6863, 0.8834], ["H", 0.3354, 0.6213, 0.9057]]}, "structure_after_r2scan": {"lattice_angstrom": [[11.0, 0.0, 0.0], [-5.5, 9.526, 0.0], [0.0, 0.0, 26.519]], "sites_fractional": [["Mo", 0.1733, 0.7161, 0.0562], ["S", 0.8413, 0.3829, 0.9959], ["S", 0.8398, 0.3821, 0.114], ["Mo", 0.3406, 0.0492, 0.0553], ["S", 0.0078, 0.7155, 0.9964], ["S", 0.0056, 0.7158, 0.1143], ["Mo", 0.1744, 0.2152, 0.0546], ["S", 0.8397, 0.8815, 0.9959], ["S", 0.8405, 0.8828, 0.114], ["Mo", 0.3392, 0.5481, 0.0565], ["S", 0.0076, 0.2163, 0.9958], ["S", 0.0089, 0.2148, 0.1129], ["Mo", 0.5066, 0.8821, 0.0557], ["S", 0.1731, 0.5501, 0.9978], ["S", 0.172, 0.5482, 0.1152], ["Mo", 0.5074, 0.3832, 0.0548], ["S", 0.1741, 0.0482, 0.9958], ["S", 0.1732, 0.0486, 0.1138], ["Mo", 0.6732, 0.7157, 0.0554], ["S", 0.3408, 0.3834, 0.9967], ["S", 0.34, 0.3802, 0.1146], ["Mo", 0.8407, 0.0487, 0.0546], ["S", 0.504, 0.7137, 0.9978], ["S", 0.5072, 0.7158, 0.115], ["Mo", 0.6747, 0.2161, 0.0545], ["S", 0.34, 0.8818, 0.9968], ["S", 0.3406, 0.8834, 0.1147], ["Mo", 0.8402, 0.549, 0.0551], ["S", 0.5071, 0.2159, 0.9959], ["S", 0.5094, 0.218, 0.1128], ["Mo", 0.0067, 0.8821, 0.0549], ["S", 0.6739, 0.55, 0.996], ["S", 0.6733, 0.5491, 0.1138], ["Mo", 0.0066, 0.3821, 0.0554], ["S", 0.6727, 0.0475, 0.996], ["S", 0.675, 0.0498, 0.1135], ["Si", 0.3363, 0.8311, 0.8289], ["O", 0.0669, 0.7237, 0.6789], ["O", 0.3958, 0.4362, 0.3107], ["O", 0.2593, 0.1982, 0.7682], ["O", 0.4084, 0.0951, 0.5412], ["O", 0.8542, 0.0374, 0.3379], ["O", 0.8653, 0.332, 0.7713], ["O", 0.99, 0.4859, 0.3489], ["O", 0.4391, 0.1076, 0.2949], ["Be", 0.2371, 0.8062, 0.3782], ["O", 0.9844, 0.0655, 0.4222], ["O", 0.5072, 0.0185, 0.6443], ["O", 0.503, 0.916, 0.8368], ["O", 0.6413, 0.6712, 0.7029], ["Be", 0.6572, 0.6507, 0.4147], ["O", 0.379, 0.6131, 0.7056], ["O", 0.2901, 0.777, 0.625], ["Si", 0.0053, 0.0861, 0.3622], ["O", 0.0613, 0.856, 0.7609], ["Si", 0.5284, 0.8653, 0.2788], ["Si", 0.8942, 0.5598, 0.3454], ["O", 0.5311, 0.047, 0.4666], ["Si", 0.9538, 0.3164, 0.5071], ["Si", 0.5176, 0.2052, 0.2394], ["Be", 0.4736, 0.0095, 0.5221], ["O", 0.8926, 0.2075, 0.213], ["Be", 0.1387, 0.9532, 0.395], ["Si", 0.2946, 0.6035, 0.7549], ["O", 0.0776, 0.4588, 0.8368], ["O", 0.037, 0.8689, 0.4388], ["O", 0.4792, 0.7026, 0.2842], ["O", 0.4081, 0.1324, 0.7117], ["Be", 0.7102, 0.7632, 0.7542], ["Si", 0.682, 0.1681, 0.4532], ["O", 0.2777, 0.9633, 0.3771], ["Si", 0.4586, 0.8719, 0.6131], ["O", 0.3745, 0.0888, 0.21], ["O", 0.6514, 0.614, 0.2755], ["Si", 0.7299, 0.0766, 0.3458], ["O", 0.1869, 0.1153, 0.5151], ["O", 0.7652, 0.646, 0.7735], ["O", 0.1295, 0.4995, 0.7398], ["O", 0.1893, 0.2916, 0.8513], ["O", 0.0495, 0.6932, 0.5795], ["O", 0.688, 0.3256, 0.4493], ["Be", 0.0526, 0.8692, 0.3076], ["O", 0.7372, 0.1455, 0.399], ["O", 0.7339, 0.0747, 0.7506], ["Si", 0.1586, 0.5516, 0.3443], ["Si", 0.0948, 0.889, 0.8218], ["O", 0.0597, 0.9757, 0.3465], ["O", 0.7634, 0.1892, 0.3012], ["Si", 0.8423, 0.0406, 0.7794], ["O", 0.9198, 0.9628, 0.5114], ["Be", 0.6384, 0.545, 0.7356], ["O", 0.2298, 0.5495, 0.3989], ["Si", 0.6159, 0.8592, 0.8371], ["Si", 0.859, 0.615, 0.8123], ["O", 0.4153, 0.2693, 0.4688], ["Si", 0.1446, 0.5698, 0.4464], ["Si", 0.229, 0.3489, 0.3022], ["O", 0.0847, 0.024, 0.837], ["O", 0.9527, 0.4262, 0.548], ["O", 0.392, 0.3257, 0.5621], ["O", 0.0692, 0.6157, 0.2408], ["O", 0.7689, 0.7891, 0.4375], ["Si", 0.9154, 0.9141, 0.4537], ["O", 0.5771, 0.6456, 0.3681], ["O", 0.4677, 0.5008, 0.6366], ["O", 0.5352, 0.2848, 0.6312], ["O", 0.7783, 0.9917, 0.8359], ["O", 0.0979, 0.0349, 0.6944], ["Si", 0.5285, 0.1623, 0.6683], ["O", 0.5853, 0.7749, 0.8903], ["Be", 0.9964, 0.7068, 0.4401], ["O", 0.0037, 0.1669, 0.781], ["O", 0.9659, 0.7481, 0.8478], ["O", 0.5963, 0.2155, 0.7882], ["Be", 0.1202, 0.7201, 0.2828], ["O", 0.2944, 0.5098, 0.9036], ["Si", 0.3312, 0.9745, 0.2553], ["Si", 0.012, 0.4633, 0.7822], ["Si", 0.507, 0.6446, 0.6682], ["O", 0.555, 0.3627, 0.2436], ["O", 0.2985, 0.7478, 0.7746], ["Si", 0.3561, 0.197, 0.5232], ["O", 0.1826, 0.2543, 0.2509], ["Si", 0.1444, 0.0646, 0.6363], ["O", 0.0414, 0.2449, 0.5265], ["O", 0.9849, 0.7113, 0.3166], ["O", 0.6005, 0.7683, 0.7883], ["O", 0.8159, 0.5563, 0.2179], ["Be", 0.2738, 0.1532, 0.7154], ["Si", 0.5269, 0.6001, 0.3125], ["O", 0.1805, 0.947, 0.6176], ["Si", 0.7474, 0.1365, 0.2429], ["O", 0.9808, 0.5989, 0.7764], ["Be", 0.056, 0.7254, 0.734], ["O", 0.5741, 0.9412, 0.3346], ["O", 0.2241, 0.7183, 0.3294], ["O", 0.1358, 0.7053, 0.421], ["O", 0.7977, 0.1927, 0.4952], ["O", 0.252, 0.9173, 0.8303], ["O", 0.6812, 0.2359, 0.6953], ["Be", 0.4074, 0.1082, 0.3558], ["Be", 0.5029, 0.2563, 0.7559], ["O", 0.5289, 0.7781, 0.6346], ["O", 0.6464, 0.1902, 0.2193], ["O", 0.0175, 0.408, 0.4545], ["O", 0.9228, 0.6051, 0.4892], ["Si", 0.7119, 0.2105, 0.753], ["O", 0.6644, 0.9639, 0.2433], ["O", 0.2741, 0.7268, 0.8776], ["O", 0.491, 0.9065, 0.555], ["Si", 0.0459, 0.1023, 0.5376], ["Si", 0.1486, 0.7853, 0.6271], ["Si", 0.7013, 0.5038, 0.2614], ["O", 0.1332, 0.2386, 0.3463], ["Si", 0.1418, 0.1749, 0.808], ["O", 0.8706, 0.5959, 0.4019], ["Be", 0.7832, 0.5085, 0.4505], ["Be", 0.9938, 0.9308, 0.7312], ["O", 0.183, 0.4672, 0.3003], ["O", 0.0396, 0.08, 0.5983], ["O", 0.1741, 0.6275, 0.5043], ["O", 0.7766, 0.4768, 0.846], ["O", 0.1697, 0.89, 0.2699], ["Si", 0.0241, 0.5916, 0.5333], ["O", 0.491, 0.2505, 0.3787], ["O", 0.5411, 0.3979, 0.738], ["O", 0.8525, 0.9149, 0.7485], ["O", 0.7537, 0.4639, 0.3137], ["Si", 0.4279, 0.3429, 0.6215], ["O", 0.6326, 0.5049, 0.4378], ["Si", 0.2227, 0.4515, 0.8496], ["O", 0.2807, 0.2224, 0.6502], ["O", 0.3968, 0.8735, 0.2533], ["O", 0.3277, 0.5336, 0.8029], ["Si", 0.5433, 0.3335, 0.4307], ["H", 0.1179, 0.5729, 0.226], ["H", 0.2418, 0.2882, 0.2214], ["H", 0.9128, 0.5723, 0.2234], ["H", 0.9738, 0.2018, 0.2233], ["H", 0.7066, 0.3881, 0.8305], ["H", 0.615, 0.7067, 0.8933], ["H", 0.1753, 0.6828, 0.8848], ["H", 0.3384, 0.6106, 0.9069]]}, "definitions": "The barrier for holes is the channel's valence edge less the insulator's, and that for electrons is the insulator's conduction edge less the channel's. By our own rule, the glass's valence edge passes over one filled level for every 20 anions, which in oxides usually puts it 0.2 to 0.7 eV under the highest, and with nitrogen can put it further. Its conduction edge passes over up to as many empty levels that are spread over fewer than ten atoms.", "run_times": ["r²SCAN and HSE06 on the channel in our DFT code, 2 runs (3 to 12 atoms): 8 to 30 s each on 16 vCPUs (AMD EPYC, Intel Xeon).", "melt, quench and vibrations of the glass with PET-MAD, 6 runs (124 atoms): 3,229 to 3,577 s each on 4 vCPUs (AMD EPYC).", "r²SCAN relaxation of the glass in our DFT code, 6 runs (124 atoms): 152 to 653 s each on 16 vCPUs (AMD EPYC).", "levels of the glass in our DFT code, once with HSE06 and twice with dielectric-dependent PBE0, 6 runs (124 atoms): 196 to 462 s each on 16 vCPUs (AMD EPYC, Intel Xeon).", "melt and quench of the film with PET-MAD, 16 runs (147 atoms): 2,085 to 3,299 s each on 4 vCPUs (AMD EPYC).", "relaxation of the sheet on the film with PET-MAD and D3, 16 runs (183 atoms): 360 to 866 s each on 4 vCPUs (AMD EPYC).", "r²SCAN+rVV10 relaxation of the stack in our DFT code, 16 runs (183 atoms): 58 to 315 s each on 16 vCPUs (AMD EPYC, Intel Xeon)."]}